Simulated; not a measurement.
{"formula": "HgS", "space_group": "F-43m", "property": "point defect", "of": {"defect": "interstitial H"}, "method": {"name": "r²SCAN+rVV10 supercell at one k-point, searched from several starting structures in PBEsol, corrected for its size, and set against HSE06's band edges", "program": "VASP 6.6.1, with our DFT code for the band edges and the permittivity, and pydefect 0.10.1 for the correction", "known_error": "Hydrogen's levels were 0.07 eV from measured ones on average in eight semiconductors; formation energies were 0.5 eV off for Schottky and Frenkel pairs, nearly all in halides, and a like calculation of neutral oxygen vacancies was 0.8 eV off; those tests had no host whose gap r²SCAN closes."}, "notes": ["H₂ is taken as no richer than at 1000 K and 1 bar, and all else is at 0 K. Steam and hydrogen's other gaseous compounds are counted only as solids at 0 K, so in a crystal that hydrogen reduces easily the true formation energy is higher.", "The remaining notes are on the crystal's structure and ground state.", "A real form can lie above another if it is made at high pressure or temperature. DFT can also misrank two forms, as r²SCAN puts rutile above anatase, and hcp Co above bcc."], "caution": "Some of these results are doubtful; see the notes after them.", "structure": {"cell": {"a": 5.895}, "sites": [["Hg", "4a", 0, 0, 0], ["S", "4c", 0.25, 0.25, 0.25]], "relaxed_in": "r²SCAN+rVV10", "starting_structure": "a measured one from the Crystallography Open Database"}, "values": {"host_band_gap_eV": 0.39, "stable_charges": [1, 0], "transition_levels": [{"charges": "+1/0", "above_valence_band_eV": 0.39, "below_conduction_band_eV": 0.0, "kind": "shallow donor"}], "formation_energy_with_fermi_level_at_valence_band_top_eV": {"+1": 0.17, "0": 0.56}, "formation_energy_with_fermi_level_in_mid_gap_eV": 0.36, "growth_for_these_energies": {"favours_the_defect": "most", "chemical_potentials_from_elements_at_0_K_eV": {"H": -0.71}, "in_equilibrium_with": ["H₂ gas at 1000 K and 1 bar"]}}, "ground_state": {"method": "r²SCAN+rVV10", "program": "our DFT code", "energy_above_hull_meV_per_atom": 42, "magnetic_order": "none"}, "notes_on_the_results": {"notes": ["Charges from +1 to −1 were calculated, in a supercell of 54 atoms whose images lie 12.5 Å apart. There, at one mean-value k-point, away from Γ, VASP relaxed twelve defect structures with PBEsol, and then, with r²SCAN+rVV10, the best at each charge that the defect held. A relaxation stops, often at its first step in the second functional, once it is predicted to gain under 4 meV more in the first or 8 meV in the second, and that gain is counted. One that runs out of steps may have up to 50 meV left. The size correction (after Kumagai and Oba) uses a static permittivity of 18.9, from our DFT code's perturbation theory with r²SCAN. That functional gives this crystal next to no gap, so the permittivity is a rough one, from a coarse k-mesh that avoids the points of high symmetry, and with the response to a field in HSE06.", "Aligned by the mean electrostatic potential, HSE06's valence-band top lies 0.32 eV below r²SCAN+rVV10's, and its conduction-band bottom 0.07 eV above r²SCAN+rVV10's, whose gap is 0.00 eV with the supercell's settings. Since its bands meet or nearly do, r²SCAN+rVV10's edges needn't be the same states as HSE06's, so whatever rests on them is rough. Spin–orbit coupling is left out, and may narrow that gap by up to a few tenths of an eV. Unless it is said below, a deep level stays put while those edges move, so its depth changes by that edge's shift.", "The level (+1/0) is shallow: no deeper state of its electron was found by a search that began in PBEsol, and a hydrogen-like model with a calculated band mass of 0.078 free-electron masses binds it by under 0.01 eV.", "At a charge of +1, it has 1 S at 1.34 Å.", "With the Fermi level at the valence-band top, the formation energy is 3.47 eV at a charge of −1. By these runs that charge is never stable, and in a larger cell the defect may not keep it.", "With so narrow a gap in r²SCAN the bands are far from parabolic, so the band mass is rough, and so is a shallow level's depth. Only the nearest neighbours are listed, so longer bonds may be left out.", "The remaining notes are on the crystal's structure and ground state.", "The crystal lies 42 meV per atom above another structure of this formula, a measured one (COD 9012082) in space group P3_221.", "The ground state's bands, in r²SCAN+rVV10, touch or overlap only slightly, and that functional can close a real gap."]}, "run_times": {"this_property": ["Our DFT code, r²SCAN single point, 2 runs (2 atoms): 3 s (6×6×6 k-mesh) and 6 s (16×16×16 k-mesh) on 4 vCPUs (AMD EPYC).", "Our DFT code, r²SCAN single point with band energies, 4 runs (2 atoms): from 3 s (1,024 k-points, bands at 2 k-points) to 8 s (1,024 k-points, bands at 413 k-points) on 4 vCPUs (AMD EPYC), summing to 21 s.", "Our DFT code, HSE06 single point (2 atoms, 7×7×7 k-mesh): 6 s on 16 vCPUs (AMD EPYC).", "Our DFT code, HSE06 single point with band energies, 2 runs (2 atoms, 7×7×7 k-mesh, bands at 2 k-points): 10 to 11 s each on 16 vCPUs (AMD EPYC).", "Our DFT code, r²SCAN DFPT permittivity and Born charges with their ground state, stopped by an error (2 atoms, 6×6×6 k-mesh): 4 s on 16 vCPUs (AMD EPYC).", "Our DFT code, HSE06 DFPT permittivity and Born charges with their ground state (2 atoms, 6×6×6 k-mesh): 3.8 min on 16 vCPUs (AMD EPYC).", "Our DFT code, r²SCAN DFPT Γ-point phonons with their ground state (2 atoms, 6×6×6 k-mesh): 19 s on 4 vCPUs (AMD EPYC).", "pydefect, finite-size charge corrections, 12 runs: 2 to 3 s each on 4 vCPUs (AMD EPYC), summing to 35 s.", "Its runs, timed or not, include those on the perfect crystal, and any on an element, but not those behind its hull of competing phases."]}}